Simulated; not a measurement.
{"formula": "Ba7Pt5", "space_group": "C2/m", "property": "relaxed structure and formation energy", "method": {"name": "r²SCAN", "program": "our DFT code", "known_error": "On alloys and other crystals with few anions or none in our tests, it missed measured formation enthalpies by 0.05 eV per atom and volumes by 1.5% on average. Its competing phases and elements may have used any of our builds. Put on one zero, their energies agreed within 0.13 meV per atom in nine of ten, but about one magnetic run in fifty ended in another state."}, "notes": ["A learned potential took the relaxation's first steps, and DFT finished it. No distortion of lower symmetry was looked for, except any that an order of spins or orbitals brings, so the crystal may be unstable against one.", "The values with spin–orbit coupling rest on a further run, with no atom moved. All the others leave it out. In our tests on six compounds, our DFT code and VASP differed by 0.01 eV per atom on average in the coupling's effect on the formation energy.", "The hull is built from a list of measured and predicted phases of these elements, in the same method. Most of those were relaxed by a learned potential and then loosely by DFT, which in a few left the potential's cell as it was.", "In our tests the cohesive energies of 22 transition metals missed by 0.4 eV per atom on average, and a compound carries its elements' errors in proportion.", "The states at the Fermi level are averaged over about 0.1 eV.", "A label such as Ba1 counts that element's sites, in the structure's order.", "The formation energy is relative to bcc Ba and fcc Pt.", "Our list of phases has no other structure of this formula, so none was compared."], "structure": {"cell": {"a": 14.926, "b": 4.433, "c": 13.352, "beta": 105.46}, "sites": [["Ba", "2a", 0, 0, 0], ["Ba", "4i", 0.1551, 0, 0.549], ["Ba", "4i", 0.2383, 0, 0.8568], ["Ba", "4i", 0.4597, 0, 0.7157], ["Pt", "2d", 0, 0.5, 0.5], ["Pt", "4i", 0.1942, 0, 0.313], ["Pt", "4i", 0.3835, 0, 0.0741]], "relaxed_in": "r²SCAN", "before_relaxation": {"source": "a calculated one from the Alexandria database", "space_group": "C2/m", "cell": {"a": 15.044, "b": 4.482, "c": 13.55, "beta": 105.26}, "sites": [["Ba", "2a", 0, 0, 0], ["Ba", "4i", 0.1556, 0, 0.5489], ["Ba", "4i", 0.2395, 0, 0.857], ["Ba", "4i", 0.4609, 0, 0.7154], ["Pt", "2d", 0, 0.5, 0.5], ["Pt", "4i", 0.1952, 0, 0.3134], ["Pt", "4i", 0.3832, 0, 0.0748]]}}, "values": {"formation_energy_eV_per_atom": -0.773, "energy_above_hull_meV_per_atom": 35, "cohesive_energy_eV_per_atom": 4.33, "band_gap_eV": 0.0, "states_at_fermi_level_per_eV_per_atom": 0.49, "unenhanced_sommerfeld_coefficient_mJ_per_K2_per_mol_of_atoms": 1.16, "density_g_per_cm3": 7.55, "volume_Å3_per_atom": 35.48, "magnetic_order": "none", "formation_energy_with_spin_orbit_eV_per_atom": -0.707, "band_gap_with_spin_orbit_eV": 0.0, "states_at_fermi_level_with_spin_orbit_per_eV_per_atom": 0.49, "dimensions_of_bonding": 3, "is_polar": false, "nearest_neighbours_Å": {"Ba–Pt": 3.1}, "neighbours": {"Ba1 and Ba4": "4 Pt at 3.10 to 3.14 Å", "Ba2": "5 Pt (2 at 3.15, 2 at 3.34 and 1 at 3.36 Å) and 5 Ba (1 at 3.96, 2 at 4.08 and 2 at 4.14 Å)", "Ba3": "5 Pt (1 at 3.12, 2 at 3.16 and 2 at 3.50 Å) and 1 Ba at 3.96 Å", "Pt1 and Pt3": "6 Ba at 3.10 to 3.16 Å [octahedron, angles 83 to 97°]", "Pt2": "7 Ba at 3.14 to 3.50 Å"}, "lowest_mixture_of_other_formulas": [{"formula": "Ba2Pt", "space_group": "R-3m", "share_of_atoms": 0.5, "formation_energy_eV_per_atom": -0.723, "structure_is_from": "Alexandria"}, {"formula": "BaPt", "space_group": "P6_3/mmc", "share_of_atoms": 0.5, "formation_energy_eV_per_atom": -0.893, "structure_is_from": "the Materials Project"}], "energy_above_that_mixture_meV_per_atom": 35}, "notes_on_the_results": {"notes": ["The relaxed crystal is itself among the listed phases, one from Alexandria.", "No lower state came from starting with parallel spins."]}, "run_times": {"relaxation_and_ground_state": ["The learned potential PET-MAD, first guess at the structure, which DFT may not use (12 atoms): 15 s on 4 vCPUs (Intel Xeon).", "Our DFT code, r²SCAN single point, 4 runs (12 atoms): from 19 s (80 k-points, light settings) to 68 s (80 k-points, spin-polarised, light settings) on 4 vCPUs (Intel Xeon), summing to 2.6 min.", "Our DFT code, r²SCAN relaxation (12 atoms, 120 k-points, 5 steps): 4 s on one H100 GPU.", "Our DFT code, r²SCAN relaxation, 2 runs (12 atoms, 2 steps): 30 s (120 k-points) and 39 s (225 k-points) on 4 vCPUs.", "Our DFT code, r²SCAN single point with band energies (12 atoms, 120 k-points, bands at 168 k-points): 57 s on 4 vCPUs (Intel Xeon 6975P-C).", "Our DFT code, r²SCAN single point with density of states (12 atoms, 60 k-points, 480-point k-mesh for the density of states): 74 s on 4 vCPUs (Intel Xeon Platinum 8124M).", "Our DFT code, r²SCAN+SOC single point with density of states (12 atoms, 60 k-points, 480-point k-mesh for the density of states): 5 s on one H100 GPU.", "Together these used 25 vCPU-minutes and 9 s of an H100."]}}